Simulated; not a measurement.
{"formula": "C24H24CuN6O8S2", "space_group": "P-1", "property": "Bader charges", "method": {"name": "r²SCAN+rVV10, with Bader's analysis of the density", "program": "our DFT code", "known_error": "In our tests on over 100 crystals, our DFT code's and VASP's mean charges of an element differed by 0.01 e in the median, and by about 0.3 e at most, in perchlorates, where our DFT code's match a calculation with all the electrons."}, "notes": ["Sites are numbered by element in the order of the structure's list, and are given only where an element's atoms differ by 0.05 e or more.", "A Bader charge is not an oxidation state: in a salt it's usually smaller, and in an alloy it also counts how the atoms share the space.", "Our own script averages the atoms' charges, and gives any maximum of the density on a bond between two like atoms of a non-metal or metalloid to those atoms.", "The remaining notes are on the crystal's structure and ground state.", "r²SCAN binds monovalent Cu in oxides too weakly against divalent Cu and the metal, by about 0.1 eV for each Cu atom in our test against measurement. So it makes Cu₂O unstable against CuO and Cu, though the real one is stable.", "Without a U, the gap in r²SCAN+rVV10 of a compound with moments on an open d shell can be several times too narrow.", "r²SCAN+rVV10 can choose the wrong magnetic order, or give one to a crystal that really has none."], "caution": "The crystal's structure or ground state is in some doubt; see the notes after the results.", "structure": {"cell": {"a": 5.799, "b": 6.892, "c": 15.115, "alpha": 100.84, "beta": 98.94, "gamma": 95.57}, "sites": [["N", "2i", 0.1565, 0.1606, 0.9196], ["N", "2i", 0.1622, 0.8079, 0.5548], ["N", "2i", 0.3588, 0.7727, 0.5342], ["H", "2i", -0.0142, 0.549, 0.4163], ["H", "2i", -0.0147, 0.4064, 0.2521], ["H", "2i", 0.083, 0.2902, 0.9224], ["H", "2i", 0.181, 0.0348, 0.3841], ["H", "2i", 0.1897, 0.8715, 0.2233], ["H", "2i", 0.2506, 0.7237, 0.0335], ["H", "2i", 0.3248, 0.194, 0.955], ["H", "2i", 0.2883, 0.7507, 0.9377], ["H", "2i", 0.2889, 0.3515, 0.7142], ["H", "2i", 0.2865, 0.2176, 0.5484], ["H", "2i", 0.5017, 0.9811, 0.8595], ["H", "2i", 0.5134, 0.8255, 0.6992], ["Cu", "1a", 0, 0, 0], ["C", "2i", 0.0307, 0.0266, 0.3303], ["C", "2i", 0.0363, 0.9369, 0.2409], ["C", "2i", 0.1422, 0.5709, 0.3868], ["C", "2i", 0.1427, 0.4917, 0.2958], ["C", "2i", 0.1577, 0.0688, 0.8272], ["C", "2i", 0.1697, 0.8918, 0.6473], ["C", "2i", 0.3471, 0.6806, 0.4421], ["C", "2i", 0.3476, 0.5237, 0.26], ["C", "2i", 0.3542, 0.9805, 0.8058], ["C", "2i", 0.3612, 0.8932, 0.7165], ["C", "2i", 0.446, 0.373, 0.685], ["C", "2i", 0.4454, 0.2975, 0.5931], ["O", "2i", 0.1894, 0.5575, 0.0944], ["O", "2i", 0.2244, 0.2267, 0.1225], ["O", "2i", 0.2674, 0.8274, 0.9968], ["O", "2i", 0.4208, 0.5458, 0.8746], ["S", "2i", 0.3375, 0.433, 0.1421]], "relaxed_in": "r²SCAN+rVV10", "starting_structure": "a measured one from the Crystallography Open Database"}, "values": {"mean_charges_e": {"N": -0.74, "H": 0.25, "Cu": 1.21, "C": 0.06, "O": -1.37, "S": 3.38}, "charges_of_unlike_sites_e": {"N1": -1.18, "N2": -0.52, "N3": -0.51, "H1": 0.09, "H2": 0.09, "H3": 0.48, "H4": 0.09, "H5": 0.08, "H6": 0.65, "H7": 0.44, "H8": 0.64, "H9": 0.1, "H10": 0.1, "H11": 0.11, "H12": 0.1, "C1": -0.03, "C2": 0.0, "C3": -0.01, "C4": -0.01, "C5": 0.33, "C6": 0.38, "C7": 0.38, "C8": -0.21, "C9": -0.03, "C10": -0.03, "C11": -0.01, "C12": -0.02, "O1": -1.41, "O2": -1.41, "O3": -1.23, "O4": -1.41}, "mean_basin_volumes_Å3": {"N": 13.3, "H": 4.5, "Cu": 9.7, "C": 10.1, "O": 16.3, "S": 5.1}}, "ground_state": {"method": "r²SCAN+rVV10", "program": "our DFT code", "energy_above_hull_meV_per_atom": 249, "magnetic_order": "ferromagnetic", "kind_of_order_is_decided_in_this_method": false}, "notes_on_the_results": {"notes": ["The remaining notes are on the crystal's structure and ground state.", "The magnetic order is undecided, since the lowest states are too close to rank with confidence.", "The gap depends on the order: in r²SCAN+rVV10 and on the same k-points, another state, with opposed spins and no net moment, has a gap that is 0.09 eV wider."]}, "run_times": {"this_property": ["Our DFT code, r²SCAN+rVV10 single point with Bader charges (65 atoms, 84 k-points, spin-polarised): 3.1 min on 16 vCPUs (AMD EPYC)."]}}